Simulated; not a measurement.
{"formula": "TlAgZrSe3", "space_group": "P2_1/m", "property": "electric field gradients and quadrupole couplings", "method": {"name": "r²SCAN+rVV10", "program": "dft", "known_error": "In our tests on 74 crystals, 83 quadrupole couplings of various elements lay typically 10% from the measured ones, and within 25% four times in five, though small ones can be far off."}, "notes": ["The gradients are for atoms at rest. Vzz is the tensor's principal value of largest size. A coupling is the size of eQVzz/h, for the isotope's tabulated quadrupole moment Q (Stone, IAEA, INDC(NDS)-0833, 2021). A site's number counts its element's sites in the structure's order.", "Spin–orbit coupling is left out, which can move the gradients at and beside Tl. In our tests it moved some heavy elements' by next to nothing, and Bi's in Bi₂Se₃ by over half.", "We haven't compared a gradient at Tl with measurement, so the known error doesn't cover it.", "The remaining notes are on the crystal's structure and ground state.", "r²SCAN+rVV10 puts Cu's and Ag's filled d levels too high, so such a compound's gap is typically 0.6 to 1.1 eV too narrow, and can close."], "caution": "Some of these results are doubtful; see the notes after them.", "values": {"sites": {"Tl": {"Vzz_1e21_V_per_m2": 4.71, "asymmetry": 0.93}, "Ag": {"Vzz_1e21_V_per_m2": -1.3, "asymmetry": 0.65}, "Zr": {"Vzz_1e21_V_per_m2": -3.96, "asymmetry": 0.6, "Vzz_axis": "at 23° to its shortest bond (to Se)", "isotope": "91Zr", "quadrupole_coupling_size_MHz": 16.9, "highest_NQR_line_MHz": 4.76}, "Se1": {"Vzz_1e21_V_per_m2": 12.0, "asymmetry": 0.18}, "Se2": {"Vzz_1e21_V_per_m2": 13.9, "asymmetry": 0.2}, "Se3": {"Vzz_1e21_V_per_m2": -3.37, "asymmetry": 0.39}}}, "structure": {"cell": {"a": 8.072, "b": 3.931, "c": 10.088, "beta": 108.96}, "sites": [["Tl", "2e", 0.2365, 0.25, 0.2008], ["Ag", "2e", 0.4348, 0.25, 0.8938], ["Zr", "2e", 0.8061, 0.25, 0.3409], ["Se", "2e", 0.4108, 0.25, 0.6308], ["Se", "2e", 0.7768, 0.25, 0.0712], ["Se", "2e", 0.9464, 0.25, 0.6291]], "relaxed_in": "r²SCAN+rVV10", "starting_structure": "a calculated one from the Open Quantum Materials Database"}, "ground_state": {"method": "r²SCAN+rVV10", "program": "dft", "energy_above_hull_meV_per_atom": 0, "magnetic_order": "none"}, "notes_on_the_results": {"notes": ["Where the asymmetry is near 1, Vzz's sign and axis say little."]}, "run_times": {"this_property": ["r²SCAN+rVV10 single point with electric field gradients (12 atoms, 120 k-points): 18 s on 16 vCPUs (Intel Xeon)."]}}